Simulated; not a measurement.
{"formula": "ZnTe", "space_group": "F-43m", "property": "a dopant's or impurity's charge states, levels and formation energy", "of": {"defect": "interstitial B"}, "series": ["Guests between the atoms in ZnTe (F-43m)", "B between the atoms in different crystals"], "results": {"r²SCAN+rVV10": {"method": {"name": "r²SCAN+rVV10 supercell at one k-point, searched from several starting structures in PBEsol, corrected for its size, and set against HSE06's band edges", "program": "VASP 6.6.1 for the supercells and the alignment of the band edges, and our DFT code for the host's permittivities, gap in HSE06 and competing phases, with our own scripts for the search, the relaxations and the size correction", "known_error": "As it's run here, against 10 measured levels of interstitials (all in Si or Ge), this method was 0.08 eV off on average, or 7% of the gap (18% at worst), where guessing mid-gap is 27% off. Any that it didn't find in the gap (2) count as at its edge. That passed our mark. The tests of the method as it's run here weren't blind: the calculation, and our rules for which values count, were refined after results on those cases had been seen, though nothing was fitted to them. Formation energies were checked only for 8 interstitial 3d metals in Si, and were 0.43 eV (16%) from measured ones on average, and mostly too low.", "formation_energies": "They are VASP's, and aren't shifted to our DFT code's, since no repeat in that code gave one. Only one of the host's elements is set by our DFT code's formation energy of the host. VASP's PAW files here are lighter, and on 247 binary compounds such files' formation energies differed from our DFT code's by 2% on average, but by up to 0.6 eV an ion in oxides."}, "values": {"stable_charges": null, "transition_levels": null, "formation_energy_with_fermi_level_at_valence_band_top_eV": null, "formation_energy_with_fermi_level_in_mid_gap_eV": null}}, "HSE06": {"method": {"name": "HSE06 supercell at one k-point, with the atoms relaxed from where r²SCAN+rVV10 left them after a search in PBEsol, and corrected for its size", "program": "Our DFT code, after the semilocal runs in VASP 6.6.1, with our own scripts for the search, the relaxations and the size correction", "known_error": "As it's run here, against 9 measured levels of interstitials (all in Si or Ge), this method was 0.13 eV off on average, or 12% of the gap (28% at worst), where guessing mid-gap is 26% off. Any that it didn't find in the gap (2) count as at its edge. That missed our pass mark, since it lacked over a fifth of the levels. It gave no value for 1 more. The tests of the method as it's run here weren't blind: the calculation, and our rules for which values count, were refined after results on those cases had been seen, though nothing was fitted to them."}, "values": {"stable_charges": null, "transition_levels": null}}, "DD-RSH-CAM": {"method": {"name": "DD-RSH-CAM supercell at one k-point, with the atoms relaxed from where r²SCAN+rVV10 left them after a search in PBEsol, and corrected for its size", "program": "Our DFT code, after the semilocal runs in VASP 6.6.1, with our own scripts for the search, the relaxations and the size correction", "known_error": "As it's run here, against 9 measured levels of interstitials (all in Si or Ge), this method was 0.23 eV off on average, or 20% of the gap (54% at worst), and mostly too high, where guessing mid-gap is 26% off. Any that it didn't find in the gap (2) count as at its edge. That missed our pass mark, since it lacked over a fifth of the levels. It gave no value for 1 more. The tests of the method as it's run here weren't blind: the calculation, and our rules for which values count, were refined after results on those cases had been seen, though nothing was fitted to them."}, "values": {"stable_charges": null, "transition_levels": null}}}, "explaining_quantities": {"about": "These are for the first supercell, and the charges that came out stable, except those whose energy is only an estimate. Each functional relaxes from the last one's structure, and stops once it's predicted to gain under 8 meV more (16 in r²SCAN, after its first step), so distances may be a few hundredths of an Å off its own minimum, or still the last one's. One k-point can split bonds that should be equal, by as much as 6% for a soft centre in a narrow gap, and so a splitting of that size doesn't show a real distortion. A guest's move off its site may be false too. Orbitals are Kohn–Sham ones at the supercell's one k-point, which misses the band edges, and count from that functional's own valence-band top with no correction for the cell's charge, so they aren't transition levels. The nearest atoms needn't all be bonded.", "host_band_edges_on_r²SCAN+rVV10's_structure_with_the_mean_potentials_aligned": {"r²SCAN+rVV10": {"valence_band_top_eV": 0.0, "conduction_band_bottom_eV": 1.84}, "HSE06": {"valence_band_top_eV": -0.28, "conduction_band_bottom_eV": 2.05}}, "r²SCAN+rVV10": {"moments_and_shares": "within VASP's atomic spheres", "by_charge": {"+3": {"is_settled": false, "no_atom_moved_in_this_functional": true, "nearest_atoms_Å": {"Te": [2.18, 2.2, 2.21], "Zn": [2.96]}, "largest_move_of_a_host_atom_Å": 0.47, "the_cell's_moment_μB": 0, "highest_filled_orbital": {"eV": -0.2, "percent_on_the_guest": 1}, "lowest_empty_orbital": {"eV": 1.14, "percent_on_the_guest": 33}}, "+1": {"is_settled": false, "nearest_atoms_Å": {"Zn": [1.94], "Te": [2.28, 2.28, 2.34]}, "largest_move_of_a_host_atom_Å": 1.52, "the_cell's_moment_μB": 0, "highest_filled_orbital": {"eV": -0.09, "percent_on_the_guest": 13}, "lowest_empty_orbital": {"eV": 1.96, "percent_on_the_guest": 18}}, "0": {"is_settled": false, "nearest_atoms_Å": {"Zn": [2.07, 2.1], "Te": [2.24, 2.29]}, "largest_move_of_a_host_atom_Å": 1.57, "the_cell's_moment_μB": 1, "moment_on_the_guest_μB": 0.24, "highest_filled_orbital": {"eV": 0.29, "percent_on_the_guest": 26}, "lowest_empty_orbital": {"eV": 1.22, "percent_on_the_guest": 24}}, "-1": {"is_settled": false, "nearest_atoms_Å": {"Zn": [2.01, 2.13, 2.24], "Te": [2.31, 2.33]}, "largest_move_of_a_host_atom_Å": 1.49, "the_cell's_moment_μB": 0, "highest_filled_orbital": {"eV": 0.7, "percent_on_the_guest": 22}, "lowest_empty_orbital": {"eV": 2.31, "percent_on_the_guest": 10}}, "-3": {"is_settled": false, "nearest_atoms_Å": {"Zn": [2.01, 2.01, 2.02], "Te": [2.16]}, "largest_move_of_a_host_atom_Å": 1.9, "the_cell's_moment_μB": 0, "highest_filled_orbital": {"eV": 1.06, "percent_on_the_guest": 12}, "lowest_empty_orbital": {"eV": 2.51, "percent_on_the_guest": 0}}}}, "HSE06": {"moments_and_shares": "Hirshfeld's and Voronoi's, in our DFT code", "by_charge": {"+3": {"is_settled": false, "nearest_atoms_Å": {"Te": [2.17, 2.19, 2.19], "Zn": [2.97]}, "largest_move_of_a_host_atom_Å": 0.46, "the_cell's_moment_μB": 0, "highest_filled_orbital": {"eV": -0.24, "percent_on_the_guest": 1}, "lowest_empty_orbital": {"eV": 1.63, "percent_on_the_guest": 32}}, "+1": {"is_settled": false, "nearest_atoms_Å": {"Zn": [1.94], "Te": [2.27, 2.27, 2.32]}, "largest_move_of_a_host_atom_Å": 1.53, "the_cell's_moment_μB": 0, "highest_filled_orbital": {"eV": -0.1, "percent_on_the_guest": 14}, "lowest_empty_orbital": {"eV": 2.54, "percent_on_the_guest": 13}}, "0": {"is_settled": false, "nearest_atoms_Å": {"Zn": [2.07, 2.11], "Te": [2.23, 2.28]}, "largest_move_of_a_host_atom_Å": 1.55, "the_cell's_moment_μB": 1, "moment_on_the_guest_μB": 0.32, "highest_filled_orbital": {"eV": 0.35, "percent_on_the_guest": 28}, "lowest_empty_orbital": {"eV": 1.64, "percent_on_the_guest": 29}}, "-1": {"is_settled": false, "nearest_atoms_Å": {"Zn": [2.01, 2.14, 2.25], "Te": [2.3, 2.32]}, "largest_move_of_a_host_atom_Å": 1.46, "the_cell's_moment_μB": 0, "highest_filled_orbital": {"eV": 0.71, "percent_on_the_guest": 23}, "lowest_empty_orbital": {"eV": 2.85, "percent_on_the_guest": 10}}}}, "DD-RSH-CAM": {"moments_and_shares": "Hirshfeld's and Voronoi's, in our DFT code", "by_charge": {"+3": {"is_settled": false, "nearest_atoms_Å": {"Te": [2.17, 2.19, 2.19], "Zn": [2.98]}, "largest_move_of_a_host_atom_Å": 0.42, "the_cell's_moment_μB": 0, "highest_filled_orbital": {"eV": -0.25, "percent_on_the_guest": 1}, "lowest_empty_orbital": {"eV": 1.85, "percent_on_the_guest": 31}}, "+1": {"is_settled": false, "nearest_atoms_Å": {"Zn": [1.96], "Te": [2.25, 2.25, 2.29]}, "the_cell's_moment_μB": 0, "highest_filled_orbital": {"eV": 0.01, "percent_on_the_guest": 16}, "lowest_empty_orbital": {"eV": 2.84, "percent_on_the_guest": 13}}, "0": {"is_settled": false, "nearest_atoms_Å": {"Zn": [2.09, 2.13], "Te": [2.22, 2.27]}, "largest_move_of_a_host_atom_Å": 1.52, "the_cell's_moment_μB": 1, "moment_on_the_guest_μB": 0.33, "highest_filled_orbital": {"eV": 0.45, "percent_on_the_guest": 30}, "lowest_empty_orbital": {"eV": 2.02, "percent_on_the_guest": 29}}, "-1": {"is_settled": false, "nearest_atoms_Å": {"Zn": [2.03, 2.15, 2.27], "Te": [2.28, 2.31]}, "largest_move_of_a_host_atom_Å": 1.43, "the_cell's_moment_μB": 0, "highest_filled_orbital": {"eV": 0.87, "percent_on_the_guest": 24}, "lowest_empty_orbital": {"eV": 3.22, "percent_on_the_guest": 10}}, "-3": {"is_settled": false, "nearest_atoms_Å": {"Zn": [2.02, 2.03, 2.03], "Te": [2.15]}, "largest_move_of_a_host_atom_Å": 1.91, "the_cell's_moment_μB": 0, "highest_filled_orbital": {"eV": 1.32, "percent_on_the_guest": 16}, "lowest_empty_orbital": {"eV": 3.4, "percent_on_the_guest": 0}}}}}, "structure": {"host": {"relaxed_in": "r²SCAN+rVV10", "relaxed_by": "our DFT code", "cell": {"a": 6.081}, "sites": [["Zn", "4a", 0, 0, 0], ["Te", "4c", 0.25, 0.25, 0.25]], "starting_structure": "a measured one from the Crystallography Open Database"}, "defect_in_r²SCAN+rVV10": {"supercell_vectors_Å": [[9.122, 0.0, -9.122], [0.0, 9.122, -9.122], [9.122, 9.122, 0.0]], "the_16_nearest_atoms_from_the_guest_by_charge_Å": {"+3, not settled": [["Te", 0.94, 1.73, -0.94], ["Te", 0.91, -0.97, 1.75], ["Te", -1.76, -0.97, -0.91], ["Zn", -0.42, 0.42, -2.9], ["Zn", 2.91, 0.42, 0.43], ["Zn", -0.46, -2.94, 0.47], ["Te", -2.06, 2.03, 2.07], ["Zn", -3.54, 0.53, 0.55], ["Zn", -0.56, 3.54, 0.57], ["Zn", -0.54, 0.53, 3.56], ["Te", 1.12, -1.17, -4.18], ["Te", 4.18, -1.17, -1.13], ["Te", 1.1, -4.22, -1.1], ["Zn", 2.59, -2.65, -2.59], ["Te", -2.02, 1.98, -4.15], ["Te", 4.16, 1.97, 2.02]], "+1, not settled": [["Zn", -1.16, 1.03, -1.16], ["Te", 1.31, -1.17, -1.46], ["Te", -1.46, -1.17, 1.31], ["Te", 1.19, 1.64, 1.19], ["Zn", -0.03, -2.69, 2.85], ["Zn", 2.85, -2.69, -0.03], ["Zn", 2.77, 0.28, 2.77], ["Zn", -3.16, -2.65, -0.19], ["Zn", -0.2, -2.65, -3.16], ["Zn", 2.82, 0.38, -3.13], ["Zn", -3.13, 0.37, 2.82], ["Te", -2.39, 2.66, -2.39], ["Zn", -0.23, 3.33, 2.78], ["Zn", 2.79, 3.33, -0.24], ["Te", 1.41, -4.31, 1.4], ["Te", 4.43, -1.2, 1.39]], "0, not settled": [["Zn", -0.42, -1.41, 1.45], ["Zn", -1.99, 0.56, -0.39], ["Te", 0.66, -0.77, -2.0], ["Te", 0.5, 2.07, 0.85], ["Zn", 2.12, -2.47, -0.57], ["Zn", 2.01, 0.64, 2.57], ["Te", -3.09, -1.04, 1.26], ["Te", 3.53, -0.86, 0.98], ["Te", 0.43, -3.85, 0.89], ["Te", 0.35, -0.86, 3.93], ["Te", -2.73, 2.23, -2.12], ["Zn", 1.97, 0.83, -3.61], ["Zn", 1.91, 3.71, -0.66], ["Zn", -1.07, -2.27, -3.49], ["Zn", -1.16, 3.65, 2.45], ["Te", 3.54, 2.25, -2.1]], "-1, not settled": [["Zn", -1.93, 0.46, -0.32], ["Zn", -0.58, -1.28, 1.61], ["Zn", 1.53, -1.63, 0.15], ["Te", 0.66, -0.67, -2.11], ["Te", 0.57, 2.05, 0.94], ["Zn", 2.11, 0.87, 2.75], ["Te", -3.19, -0.98, 1.42], ["Te", 3.65, -0.65, 1.2], ["Te", 0.34, -3.77, 1.11], ["Te", -2.74, 2.31, -1.91], ["Te", 0.4, -0.7, 4.03], ["Zn", 2.02, 0.97, -3.56], ["Zn", -1.06, -2.18, -3.46], ["Zn", 1.91, 3.77, -0.52], ["Zn", -1.09, 3.65, 2.46], ["Te", 3.56, 2.36, -1.99]], "-3, not settled": [["Zn", 1.53, -0.99, 0.84], ["Zn", -1.27, 0.87, 1.3], ["Zn", -0.91, -1.06, -1.46], ["Te", 0.56, 1.92, -0.83], ["Te", 0.33, -2.78, 2.5], ["Te", -2.61, -2.84, -0.35], ["Te", 0.13, 2.93, 2.76], ["Zn", 2.42, 2.07, -2.49], ["Te", -2.8, 3.0, -0.17], ["Te", -2.97, -0.16, 2.9], ["Te", -2.54, 0.14, -3.35], ["Te", 3.38, 0.13, 2.54], ["Zn", 1.58, 3.9, 0.77], ["Te", 3.3, -2.85, -0.36], ["Te", 0.31, -2.86, -3.33], ["Zn", -0.98, 4.07, -1.78]]}}}, "notes": {"on all the methods": ["Charges from +3 to −3 were calculated, in a supercell of 54 atoms whose images lie 12.9 Å apart. There, at one mean-value k-point, away from Γ, VASP relaxed 52 defect structures with PBEsol, and then, with r²SCAN+rVV10, the best at each charge that the defect held. A relaxation stops, often at its first step in the second functional, once it is predicted to gain under 4 meV more in the first or 8 meV in the second (16 after its first step), and that gain is counted. One that runs out of steps may have up to 50 meV left. The size correction (after Kumagai and Oba) uses a static permittivity of 10.3.", "Only its likeliest places were calculated, so a lower one may have been missed.", "A guest that takes a host atom's site, and leaves that atom between the others, can count as this defect too, but the search often misses such forms. The values aren't compared with those of the two as separate defects, which may cost less.", "At a charge of +1 it has in effect taken one Zn's site in the first supercell, so the atom without a site is the host's.", "Only the nearest neighbours are listed, so longer bonds may be left out.", "Every value leaves out spin–orbit coupling, which in r²SCAN+rVV10 narrows the host's gap by 0.27 eV (15%).", "The host was relaxed with its symmetry kept. On a coarser k-mesh that both codes took, VASP's gap with the supercell's PAW files differs from our DFT code's in HSE06 by −0.140 eV (−6.0%), and in DD-RSH-CAM by −0.109 eV (−3.9%). The conduction-band bottom is set by our DFT code's gap, so depths below it from VASP's cells would change by as much against VASP's own.", "DD-RSH-CAM's share of exact exchange comes from the electronic permittivity in r²SCAN, and wasn't made self-consistent. Fitted to the screening in the random-phase approximation on r²SCAN's bands, its inverse range is 1.19 Å⁻¹.", "The search can miss a lower structure. In the quickest 59 settled defects of a random sample, twelve further random starting structures at each charge that they held lowered the least energy at some Fermi level by over 0.1 eV in 8, in r²SCAN's first supercell, and by up to 1.3 eV (26% of that gap). This record's search had no such random structures.", "To scale any error here, 0.1 eV is 4.3% of this crystal's gap in HSE06. The tests and other runs of ours that the methods' notes cite mostly used earlier builds of the programs."], "on r²SCAN+rVV10": ["The band edges are HSE06's, by our DFT code, 2.3 eV apart, with the top placed by VASP. Aligned by the mean electrostatic potential, HSE06's valence-band top lies 0.28 eV below r²SCAN+rVV10's, and its conduction-band bottom 0.20 eV above r²SCAN+rVV10's, whose gap is 1.84 eV with the supercell's settings. Unless it is said below, a deep level stays put while those edges move, so its depth changes by that edge's shift.", "The defect's levels aren't settled, since at a charge of +3 a rearrangement reached the far half of the cell. Started from the same rearrangement, the perfect supercell gains nothing that matters in PBEsol, so the rearrangement is the defect's own, and reaches too far for this cell.", "The study goes on without counting those runs of the defect, so none of the numbers below is settled. As the Fermi level rises through the gap, the defect's charge goes from +3 to +1, then 0, then −1, then −3. (+3/+1) lies 0.11 eV above the valence-band top and 2.22 eV below the conduction-band bottom. It takes more than one electron at once (negative U), and there the charge +2 lies 0.36 eV higher with its electron self-trapped (and its self-interaction taken out). (+1/0) lies 1.13 eV above the valence-band top and 1.20 eV below the conduction-band bottom. (0/−1) lies 1.64 eV above the valence-band top and 0.68 eV below the conduction-band bottom. (−1/−3) lies 2.28 eV above the valence-band top and 0.05 eV below the conduction-band bottom. It takes more than one electron at once (negative U), and there the charge −2 lies 0.13 eV higher.", "At a charge of +3, it has 3 Te at 2.20 Å. At a charge of +1, it has 1 Zn at 1.94 Å and 3 Te at 2.28 to 2.34 Å, and one Zn atom has moved 1.5 Å away from it. At a charge of 0, with one unpaired electron and 61% of the atoms' spin on one B and one Zn, it has 2 Zn at 2.07 to 2.10 Å and 2 Te at 2.24 to 2.29 Å, and one Zn atom has moved 1.6 Å towards it. At a charge of −1, it has 3 Zn at 2.01 to 2.24 Å and 2 Te at 2.32 Å, and one Zn atom has moved 1.5 Å towards it. At a charge of −3, it has 3 Zn at 2.01 Å and 1 Te at 2.16 Å, and one Te atom has moved 1.9 Å away from it.", "Formation energy, not settled: 4.44 eV with the Fermi level in mid-gap (3.09 eV at the valence-band top and 3.66 eV at the conduction-band bottom), under the conditions of growth that favour the defect most, with a chemical potential, counted from the element at 0 K, of 0.00 eV for B, in equilibrium with elemental B.", "At a charge of +1 the defect can capture an electron from the conduction-band bottom, which frees 1.20 eV. Its luminescence isn't settled, since its levels aren't, so these numbers are only for information. Of that relaxation, 0.05 eV is the correction for the cell's size, mostly for the ions' polarisation beyond it. The motion and its forces are only those within the cell. An atom moves by 1.5 Å or more, even to the nearest copy of the final structure. By the forces that set off that motion, the phonons' mean energy is 8 meV, and so the Huang–Rhys factor is 140. That makes the band 0.21 eV wide at half its height in the cold, and 0.56 eV at 300 K. The two states' parabolas cross 0.00 eV up, which is the classical barrier to capture without light. Any error in HSE06's gap passes into these energies. The two charges' structures weren't found in matching places and orientations, and copies that are alike in the crystal can differ in energy in this supercell at its one k-point. So the final state was relaxed again from its copy nearest the initial structure, and ended 0.13 eV higher. The relaxation above is to the state as first found, and is unsure by at least that difference, which is 13% of it.", "At a charge of +3 and −3 at least one starting structure didn't settle, or moved atoms too far out for this cell, and is left out. That near the valence-band top, and at so high a charge, (+3/+1) may not lie in the gap at all, given the error of the correction for the cell's size. That near the conduction-band bottom, and at so high a charge, (−1/−3) may not lie in the gap at all, given the error of the correction for the cell's size. No sure result came of the search for a distortion that traps an electron at a charge of +3, so a lower state at a charge of +2 may have been missed.", "These further numbers aren't settled. Another state at a charge of +3 isn't counted, since a rearrangement reached the far half of the cell. If it is counted, then by r²SCAN+rVV10's own states, at +3, +2, +1, 0, −1, −2 and −3, without the trapped one, (+3/+1) lies 0.35 eV above the valence-band top.", "The chemical potentials rest on energies at 0 K in r²SCAN+rVV10, by our DFT code, of the elements, the host and any competing phases, each relaxed within its symmetry and searched for lower magnetic states in small cells. Those phases were picked from lists of known and predicted crystals by earlier calculations and learned potentials' estimates, so one may have been missed. Unmeasured cells that seem to be only the host with a little of the guest weren't counted.", "At a charge of −3 it has in effect taken one Te's site in the first supercell, so the atom without a site is the host's."], "on HSE06": ["The defect's levels aren't settled, since at a charge of +3 a rearrangement reached the far half of the cell. Started from the same rearrangement, the perfect supercell gains nothing that matters in PBEsol, so the rearrangement is the defect's own, and reaches too far for this cell. The study goes on without counting those runs of the defect, so none of the numbers below is settled.", "Our DFT code then relaxed the perfect cell and nine of the defect's structures in HSE06, on the same lattice but without dispersion forces. The perfect cell's atoms hardly moved. The valence-band top is the perfect cell's highest level, moved by HSE06's step from its k-point to the true top, and the gap of 2.3 eV is HSE06's by our DFT code.", "At each structure's end our DFT code searched for a lower electronic state, with the net spin free. The atoms were held in that search, so it can miss a state that is lower only once they have moved. For the states that count it found none more than 0.03 eV lower.", "As the Fermi level rises through the gap, the defect's charge goes from +3 to +1, then 0, then −1. (+3/+1) lies 0.09 eV above the valence-band top and 2.23 eV below the conduction-band bottom.", "Counting from the valence-band top, the study from r²SCAN+rVV10's energies, in the same gap, has (+3/+1) at 0.11 eV; (+1/0) at 1.13 eV; (0/−1) at 1.64 eV; (−1/−3) at 2.28 eV.", "At a charge of +3, it has 3 Te at 2.18 Å. At a charge of +1, it has 1 Zn at 1.94 Å and 3 Te at 2.27 to 2.32 Å, and one Zn atom has moved 1.5 Å away from it. At a charge of 0, with one unpaired electron and 49% of the atoms' spin on one B and one Zn, it has 2 Zn at 2.07 to 2.11 Å and 2 Te at 2.23 to 2.28 Å, and one Zn atom has moved 1.6 Å towards it. At a charge of −1, it has 3 Zn at 2.01 to 2.25 Å and 2 Te at 2.31 Å, and one Zn atom has moved 1.5 Å towards it.", "The defect's own relaxation in HSE06 gained 0.01 eV at +3, 0.01 eV at +2, 0.02 eV at +1, 0.01 eV at 0, 0.01 eV at −1, 0.01 eV at −2 and 0.01 eV at −3.", "Its luminescence isn't settled, since its levels aren't, so these numbers are only for information. Of that relaxation, 0.10 eV is the correction for the cell's size, mostly for the ions' polarisation beyond it. The motion and its forces are only those within the cell. An atom moves by 1.5 Å or more, even to the nearest copy of the final structure. By the forces that set off that motion, the phonons' mean energy is 22 meV, and so the Huang–Rhys factor is 52. That makes the band 0.37 eV wide at half its height in the cold, and 0.59 eV at 300 K. The two states' parabolas cross 0.01 eV up, which is the classical barrier to capture without light. Any error in HSE06's gap passes into these energies. The two charges' structures weren't found in matching places and orientations, and copies that are alike in the crystal can differ in energy in this supercell at its one k-point. So the final state was relaxed again from its copy nearest the initial structure, and ended 0.05 eV lower. The relaxation above is to the state as first found, and is unsure by at least that difference, which is 4% of it.", "At a charge of +3 and −3 at least one starting structure didn't settle, or moved atoms too far out for this cell, and is left out. That near the valence-band top, and at so high a charge, (+3/+1) may not lie in the gap at all, given the error of the correction for the cell's size. No sure result came of the search for a distortion that traps an electron at a charge of +3, so a lower state at a charge of +2 may have been missed.", "These further numbers aren't settled. Another state at a charge of +3 isn't counted, since a rearrangement reached the far half of the cell before the hybrid's own relaxation. If it is counted, then by HSE06's own states, at +3, +2, +1, 0, −1, −2 and −3, (+3/+1) lies 0.41 eV above the valence-band top."], "on DD-RSH-CAM": ["The defect's levels aren't settled, since at a charge of +3 a rearrangement reached the far half of the cell. Started from the same rearrangement, the perfect supercell gains nothing that matters in PBEsol, so the rearrangement is the defect's own, and reaches too far for this cell. The study goes on without counting those runs of the defect, so none of the numbers below is settled.", "Our DFT code then relaxed the perfect cell and nine of the defect's structures in DD-RSH-CAM, on the same lattice but without dispersion forces. The perfect cell's atoms hardly moved. The valence-band top is the perfect cell's highest level, moved by DD-RSH-CAM's step from its k-point to the true top, and the gap of 2.8 eV is DD-RSH-CAM's by our DFT code. DD-RSH-CAM's share of exact exchange falls from 100% at short range to 13% at long range, which is the inverse of the crystal's electronic permittivity, and is half way between at 0.4 Å.", "At each structure's end our DFT code searched for a lower electronic state, with the net spin free. The atoms were held in that search, so it can miss a state that is lower only once they have moved. For the states that count it found none more than 0.03 eV lower.", "As the Fermi level rises through the gap, the defect's charge goes from +3 to +1, then 0, then −1, then −3. (+3/+1) lies 0.27 eV above the valence-band top and 2.53 eV below the conduction-band bottom. It takes more than one electron at once, but there the charge −2 lies 0.10 eV higher, so near that a negative U isn't shown.", "Counting from the valence-band top, the study from r²SCAN+rVV10's energies, in HSE06's gap of 2.3 eV, has (+3/+1) at 0.11 eV; (+1/0) at 1.13 eV; (0/−1) at 1.64 eV; (−1/−3) at 2.28 eV. That puts (+3/+1) 2.22 eV, (+1/0) 1.20 eV, (0/−1) 0.68 eV and (−1/−3) 0.05 eV below HSE06's conduction-band bottom.", "At a charge of +3, it has 3 Te at 2.19 Å. At a charge of +1, it has 1 Zn at 1.96 Å and 3 Te at 2.25 to 2.29 Å, and one Zn atom has moved 1.6 Å away from it. At a charge of 0, with one unpaired electron and 50% of the atoms' spin on one B and one Zn, it has 2 Zn at 2.09 to 2.13 Å and 2 Te at 2.22 to 2.27 Å, and one Zn atom has moved 1.5 Å towards it. At a charge of −1, it has 3 Zn at 2.03 to 2.27 Å and 2 Te at 2.30 Å, and one Zn atom has moved 1.4 Å towards it. At a charge of −3, it has 3 Zn at 2.02 Å and 1 Te at 2.15 Å, and one Te atom has moved 1.9 Å away from it.", "The defect's own relaxation in DD-RSH-CAM gained 0.02 eV at +3, 0.02 eV at +2, 0.05 eV at +1, 0.06 eV at 0, 0.08 eV at −1, 0.04 eV at −2 and 0.04 eV at −3.", "Its luminescence isn't settled, since its levels aren't, so these numbers are only for information. Of that relaxation, 0.10 eV is the correction for the cell's size, mostly for the ions' polarisation beyond it. The motion and its forces are only those within the cell. An atom moves by 1.5 Å or more, even to the nearest copy of the final structure. By the forces that set off that motion, the phonons' mean energy is 23 meV, and so the Huang–Rhys factor is 49. That makes the band 0.37 eV wide at half its height in the cold, and 0.58 eV at 300 K. The two states' parabolas cross 0.05 eV up, which is the classical barrier to capture without light. Any error in DD-RSH-CAM's gap passes into these energies.", "At a charge of +3 and −3 at least one starting structure didn't settle, or moved atoms too far out for this cell, and is left out. That near the valence-band top, and at so high a charge, (+3/+1) may not lie in the gap at all, given the error of the correction for the cell's size. That near the conduction-band bottom, and at so high a charge, (−1/−3) may not lie in the gap at all, given the error of the correction for the cell's size. No sure result came of the search for a distortion that traps an electron at a charge of +3, so a lower state at a charge of +2 may have been missed.", "These further numbers aren't settled. Another state at a charge of +3 isn't counted, since a rearrangement reached the far half of the cell before the hybrid's own relaxation. If it is counted, then by DD-RSH-CAM's own states, at +3, +2, +1, 0, −1, −2 and −3, (+3/+1) lies 0.76 eV above the valence-band top.", "At a charge of −3 it has in effect taken one Te's site in the first supercell, so the atom without a site is the host's."]}, "run_times": ["HSE06 single point, with a search for lower states, in our DFT code, 2 runs (54 to 55 atoms): 87 to 175 s each on 8 vCPUs (AMD EPYC).", "HSE06 relaxation, with a search for lower states, in our DFT code, 11 runs (54 to 55 atoms): 92 to 730 s each on 8 vCPUs (AMD EPYC, Intel Xeon).", "HSE06 band edges of the host in our DFT code (2 atoms): 6 s on 16 vCPUs (AMD EPYC).", "DD-RSH-CAM single point, with a search for lower states, in our DFT code, 2 runs (54 to 55 atoms): 99 to 237 s each on 8 vCPUs (AMD EPYC).", "DD-RSH-CAM relaxation, with a search for lower states, in our DFT code, 11 runs (54 to 55 atoms): 116 to 2,248 s each on 8 vCPUs (AMD EPYC, Intel Xeon).", "DD-RSH-CAM band edges of the host in our DFT code (2 atoms): 7 s on 16 vCPUs (AMD EPYC)."]}